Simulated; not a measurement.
{"formula": "BeSiP2", "space_group": "I-42d", "property": "point defect", "of": {"defect": "Fe on Be's site"}, "method": {"name": "HSE06 supercell at one k-point, with the atoms held where r²SCAN left them after a search in PBEsol, and corrected for its size", "program": "VASP 6.6.1, with our DFT code for the band gap and the permittivities, and pydefect 0.10.1 for the correction", "known_error": "Twelve levels of V to Ni in five semiconductors, none an oxide or halide, lay 0.2 eV too near the valence band on average and up to 0.75."}, "notes": ["Charges from +2 to −4 were calculated, in a supercell of 48 atoms whose images lie 9.6 Å apart. There, at one mean-value k-point, away from Γ, VASP relaxed 31 defect structures with PBEsol, and then, with r²SCAN, the best at each charge that the defect held. A relaxation stops, often at its first step in the second functional, once it is predicted to gain under 4 meV more in the first or 8 meV in the second, and that gain is counted. One that runs out of steps may have up to 50 meV left. The size correction (after Kumagai and Oba) uses a static permittivity of 9.7 to 10.1 by axis.", "VASP then ran HSE06 on four of the defect's structures and on the perfect cell, with the atoms held. Those are the states that were stable in r²SCAN or might become so, with any other spin that lay lowest in PBEsol but that neither of the two could hold, and the hybrid hasn't tested any other charge. The valence-band top is the perfect cell's highest level, moved by r²SCAN's step from its k-point to the true top, and the gap of 1.9 eV is HSE06's by our DFT code.", "Where Fe has a partly filled d or f shell, its levels are less sure, since its structures and spins come from semilocal functionals, and a hybrid too can misplace such a shell.", "An electron that might trap itself beside it wasn't sought. Only the nearest neighbours are listed, so longer bonds may be left out.", "The remaining notes are on the crystal's structure and ground state.", "The gap in r²SCAN is typically 20 to 30% too narrow, by our tests."], "caution": "Some of these results are doubtful; see the notes after them.", "structure": {"cell": {"a": 5.117, "c": 10.201}, "sites": [["Be", "4a", 0, 0, 0], ["Si", "4b", 0, 0, 0.5], ["P", "8d", 0.2367, 0.25, 0.125]], "relaxed_in": "r²SCAN", "starting_structure": "a calculated one from the Alexandria database"}, "values": {"host_band_gap_eV": 1.87, "stable_charges": [1, 0, -1], "transition_levels": [{"charges": "+1/0", "above_valence_band_eV": 0.22, "below_conduction_band_eV": 1.65}, {"charges": "0/-1", "above_valence_band_eV": 1.78, "below_conduction_band_eV": 0.09}]}, "ground_state": {"method": "r²SCAN", "program": "our DFT code", "energy_above_hull_meV_per_atom": 0, "magnetic_order": "none"}, "notes_on_the_results": {"notes": ["As the Fermi level rises through the gap, the defect's charge goes from +1 to 0, then −1. (+1/0) lies 0.22 eV above the valence-band top and 1.65 eV below the conduction-band bottom. (0/−1) lies 1.78 eV above the valence-band top and 0.09 eV below the conduction-band bottom.", "Counting from the valence-band top, the study from r²SCAN's energies, in the same gap, has (+1/0) at 0.46 eV; (0/−1) at 1.47 eV.", "At a charge of 0, with four unpaired electrons and 95% of the atoms' spin on one Fe, it has 4 P at 2.29 Å, where Be had 4 P at 2.17 Å. At a charge of −1, with three unpaired electrons and 95% of the atoms' spin on one Fe, it has 4 P at 2.24 Å, where Be had 4 P at 2.17 Å. At a charge of +1, with five unpaired electrons and 88% of the atoms' spin on one Fe, it has 4 P at 2.31 Å, where Be had 4 P at 2.17 Å.", "The level (0/−1) lies so near the conduction-band bottom that the charge −1 may not be stable."]}, "run_times": {"this_property": ["Our DFT code, r²SCAN single point (8 atoms, 75 k-points): 4 s on 4 vCPUs (Intel Xeon 6975P-C).", "Our DFT code, HSE06 single point with band energies (8 atoms, 147 k-points, bands at 2 k-points): 4.2 min on 16 vCPUs (Intel Xeon).", "Our DFT code, r²SCAN single point with band energies (8 atoms, 147 k-points, bands at 4 k-points): 6 s on 4 vCPUs (Intel Xeon).", "Our DFT code, r²SCAN DFPT Γ-point phonons, permittivity and Born charges with their ground state (8 atoms, 200 k-points, 600-point k-mesh for the density and further k-points of its own for the field's response): 17 s on 16 vCPUs (AMD EPYC).", "pydefect, finite-size charge corrections, 40 runs: 1 to 3 s each on 4 vCPUs (AMD EPYC), summing to 1.7 min.", "Its runs, timed or not, include those on the perfect crystal, and the semilocal search for the defect's structures."]}}